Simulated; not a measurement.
{"formula": "Rb4IrO6", "space_group": "R-3c", "property": "Bader charges", "method": {"name": "r²SCAN, with Bader's analysis of the density", "program": "our DFT code", "known_error": "In our tests on over 100 crystals, our DFT code's and VASP's mean charges of an element differed by 0.01 e in the median, and by about 0.3 e at most, in perchlorates, where our DFT code's match a calculation with all the electrons."}, "notes": ["A Bader charge is not an oxidation state: in a salt it's usually smaller, and in an alloy it also counts how the atoms share the space.", "Our own script averages the atoms' charges, and gives any maximum of the density on a bond between two like atoms of a non-metal or metalloid to those atoms.", "Electrons between the atoms, as in an electride, count as an atom's unless the density has a maximum there.", "The values leave out spin–orbit coupling.", "The remaining notes are on the crystal's structure and ground state.", "Without a U, r²SCAN can turn an insulating oxide or halide with moments into a metal.", "The magnetic orders were compared without spin–orbit coupling, which is strong on Ir, and can change which is lowest.", "r²SCAN can give a metal moments that are too large, or that the real one lacks, and can choose the wrong order."], "caution": "The crystal's structure or ground state is in some doubt; see the notes after the results.", "structure": {"cell": {"a": 10.463, "c": 13.44}, "sites": [["Rb", "6a", 0, 0, 0.25], ["Rb", "18e", 0.3574, 0, 0.25], ["Ir", "6b", 0, 0, 0], ["O", "36f", 0.0146, 0.1535, 0.4188]], "relaxed_in": "r²SCAN", "starting_structure": "a calculated one from the Alexandria database"}, "values": {"mean_charges_e": {"Rb": 0.86, "Ir": 2.5, "O": -0.99}, "mean_basin_volumes_Å3": {"Rb": 26.0, "Ir": 9.6, "O": 16.0}}, "ground_state": {"method": "r²SCAN", "program": "our DFT code", "energy_above_hull_meV_per_atom": 22, "magnetic_order": "ferromagnetic", "kind_of_order_is_decided_in_this_method": false}, "notes_on_the_results": {"notes": ["The remaining notes are on the crystal's structure and ground state.", "The magnetic order is undecided, since the lowest states are too close to rank with confidence.", "A distortion to a lower symmetry strains the crystal by up to 0.5% and shifts atoms by up to 0.04 Å, which is averaged out in the structure that is given.", "The ground state's Fermi level lies about 0.2 eV above a gap of about 0.3 eV, with 2 electrons between them for every 22 atoms.", "Spin–orbit coupling takes the ground state's density of states at the Fermi level from 0.26 to 0.40 per eV per atom."]}, "run_times": {"this_property": ["Our DFT code, r²SCAN single point with Bader charges (22 atoms, 240 k-points, spin-polarised): 61 s on 16 vCPUs (AMD EPYC)."]}}